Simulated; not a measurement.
{"series": "In in the voids of amorphous equal alloys of Ta", "what_changes": "the other metal", "about": "These values are gathered from the members' own records, and the series may have further members that aren't given here. A pair of members is compared in the methods that have both. The methods disagree on it if two put it in opposite orders, each by more than any stated margin, and it's otherwise too close to tell if one is within that margin. Signs are counted likewise. A percentage is null where the mean size is within the margin. Agreement between methods doesn't show that they're right.", "quantities": [{"quantity": "the mean solution energy of an extra atom that was put into a void, against its element, in eV", "methods_and_checks": ["Plane-wave PAW DFT, on paths that a learned potential proposed, in cells of 100 to 120 atoms that learned potentials quenched. The other methods are single points on them, and PBEsol's and RPBE's are scaled to their own volumes. This missed its check. In 16 scored cases in glasses of metals alone, the main method's mean barrier was on average 48% from the measured activation energy of diffusion (Hahn et al., 1987; Dörner and Mehrer, 1991; Sharma et al., 1994; Faupel et al., 2003; Rigoni et al., 2024), and too low in all, where our mark was 20%. So these single hops' barriers and rates shouldn't be taken for those of long-range diffusion. Changes between guests in one glass were off by a mean of 0.18 eV, or 65% of their measured size, and 8 of the 8 over 0.3 eV had the right sign. Ag's mean barrier in CuZr was 32% over a doubtful measurement that we had set aside beforehand. No solution energy was checked. Sites differ, so in nitrides and carbides a case's mean solution energy has a standard error of about 0.24 eV (34% of its typical size), and its mean barrier one of 0.23 eV (18%). In other hosts those are 0.16 eV (26%) and 0.18 eV (16%)."], "members": [{"member": "amorphous Co₅₀Ta₅₀"}, {"member": "amorphous Ni₅₀Ta₅₀", "note": "In 6 of 6 places it took a host atom's site.", "r²SCAN": 1.1, "PBEsol": 1.07, "RPBE": 1.22}, {"member": "amorphous Cu₅₀Ta₅₀", "note": "In 5 of 6 places it took a host atom's site.", "r²SCAN": 0.83, "PBEsol": 0.89, "RPBE": 1.0}, {"member": "amorphous Ru₅₀Ta₅₀", "note": "In 4 of 6 places it took a host atom's site. Its record has doubts on 1 of 6 places.", "r²SCAN": 0.8, "PBEsol": 0.86, "RPBE": 0.99}]}, {"quantity": "the mean barrier of the lowest single hop that was found from where it came to rest, in eV", "methods_and_checks": ["Plane-wave PAW DFT, on paths that a learned potential proposed, in cells of 100 to 120 atoms that learned potentials quenched. The other methods are single points on them, and PBEsol's and RPBE's are scaled to their own volumes. This missed its check. In 16 scored cases in glasses of metals alone, the main method's mean barrier was on average 48% from the measured activation energy of diffusion (Hahn et al., 1987; Dörner and Mehrer, 1991; Sharma et al., 1994; Faupel et al., 2003; Rigoni et al., 2024), and too low in all, where our mark was 20%. So these single hops' barriers and rates shouldn't be taken for those of long-range diffusion. Changes between guests in one glass were off by a mean of 0.18 eV, or 65% of their measured size, and 8 of the 8 over 0.3 eV had the right sign. Ag's mean barrier in CuZr was 32% over a doubtful measurement that we had set aside beforehand. No solution energy was checked. Sites differ, so in nitrides and carbides a case's mean solution energy has a standard error of about 0.24 eV (34% of its typical size), and its mean barrier one of 0.23 eV (18%). In other hosts those are 0.16 eV (26%) and 0.18 eV (16%)."], "members": [{"member": "amorphous Co₅₀Ta₅₀"}, {"member": "amorphous Ni₅₀Ta₅₀", "note": "In 6 of 6 places it took a host atom's site.", "r²SCAN": 1.81, "PBEsol": 1.82, "RPBE": 1.66}, {"member": "amorphous Cu₅₀Ta₅₀", "note": "In 5 of 6 places it took a host atom's site.", "r²SCAN": 1.11, "RPBE": 0.99}, {"member": "amorphous Ru₅₀Ta₅₀", "note": "In 4 of 6 places it took a host atom's site. Its record has doubts on 1 of 6 places.", "r²SCAN": 1.75, "PBEsol": 1.74, "RPBE": 1.61}]}, {"quantity": "the mean energy at that hop's top, against the guest's element, in eV", "methods_and_checks": ["Plane-wave PAW DFT, on paths that a learned potential proposed, in cells of 100 to 120 atoms that learned potentials quenched. The other methods are single points on them, and PBEsol's and RPBE's are scaled to their own volumes. This missed its check. In 16 scored cases in glasses of metals alone, the main method's mean barrier was on average 48% from the measured activation energy of diffusion (Hahn et al., 1987; Dörner and Mehrer, 1991; Sharma et al., 1994; Faupel et al., 2003; Rigoni et al., 2024), and too low in all, where our mark was 20%. So these single hops' barriers and rates shouldn't be taken for those of long-range diffusion. Changes between guests in one glass were off by a mean of 0.18 eV, or 65% of their measured size, and 8 of the 8 over 0.3 eV had the right sign. Ag's mean barrier in CuZr was 32% over a doubtful measurement that we had set aside beforehand. No solution energy was checked. Sites differ, so in nitrides and carbides a case's mean solution energy has a standard error of about 0.24 eV (34% of its typical size), and its mean barrier one of 0.23 eV (18%). In other hosts those are 0.16 eV (26%) and 0.18 eV (16%)."], "members": [{"member": "amorphous Co₅₀Ta₅₀"}, {"member": "amorphous Ni₅₀Ta₅₀", "note": "In 6 of 6 places it took a host atom's site.", "r²SCAN": 2.9, "PBEsol": 2.89, "RPBE": 2.88}, {"member": "amorphous Cu₅₀Ta₅₀", "note": "In 5 of 6 places it took a host atom's site.", "r²SCAN": 1.94, "PBEsol": 1.98, "RPBE": 2.0}, {"member": "amorphous Ru₅₀Ta₅₀", "note": "In 4 of 6 places it took a host atom's site. Its record has doubts on 1 of 6 places.", "r²SCAN": 2.55, "PBEsol": 2.6, "RPBE": 2.6}]}]}